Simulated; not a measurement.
{"formula": "NiCrTe4", "space_group": "C2/m", "property": "plasma frequency and Fermi velocity", "method": {"name": "r²SCAN+rVV10", "program": "The DFT code and BoltzTraP2 26.3.1", "known_error": "In our tests on 28 metals, its plasma frequencies missed the measured ones by 13% in the median and were mostly too high, most of all in the magnets Fe and FeSn, at 1.7 and 2.6 times the measured."}, "notes": ["BoltzTraP2 interpolated the bands from 4302 irreducible k-points. The sums over the Fermi surface are at 300 K, without spin–orbit coupling. The plasma frequency is Drude's, unscreened. All electrons are taken to have one mean free path λ, which isn't calculated. Correlations that make electrons heavier are left out.", "These are the figures of the magnetic order that is given, and can change much with that order.", "The remaining notes are on the crystal's structure and ground state.", "r²SCAN+rVV10 can give a metal moments that are too large, or that the real one lacks, and can choose the wrong order."], "structure": {"cell": {"a": 13.223, "b": 3.857, "c": 6.712, "beta": 119.64}, "sites": [["Ni", "2a", 0, 0, 0], ["Cr", "2d", 0, 0.5, 0.5], ["Te", "4i", 0.1248, 0, 0.7967], ["Te", "4i", 0.381, 0, 0.7281]], "relaxed_in": "r²SCAN+rVV10", "starting_structure": "a calculated one, made by putting other elements into a structure from the Materials Project or the Crystallography Open Database and relaxing it with the learned potential PET-OMat"}, "values": {"plasma_frequency_eV": 3.06, "rms_fermi_velocity_1e5_m_per_s": 4.9, "resistivity_times_mean_free_path_1e-16_ohm_m2": 28.4, "lowest_plasma_frequency_eV": 2.35, "highest_plasma_frequency_eV": 3.75, "resistivity_times_mean_free_path_along_best_axis_1e-16_ohm_m2": 19.4, "resistivity_times_mean_free_path_along_worst_axis_1e-16_ohm_m2": 45.7}, "ground_state": {"method": "r²SCAN+rVV10", "program": "dft", "energy_above_hull_meV_per_atom": 37, "magnetic_order": "antiferromagnetic"}, "notes_on_the_results": {"notes": ["The plasma frequency is 3.75 eV along b, 2.92 at 6° from c and 2.35 at 6° from the normal to the bc plane, with a root mean square of 3.06. On their own k-mesh, these sums have 0.37 states per eV and atom at the Fermi level.", "The resistivity times λ is 19.4 × 10⁻¹⁶ Ω m² along b, 31.0 at 5° from c and 45.7 at 5° from the normal to the bc plane, with a harmonic mean of 28.4."]}, "run_times": {"this_property": ["r²SCAN+rVV10 single point with band energies, 18 runs (12 atoms, 400 k-points, spin-polarised): from 53 s (bands at 82 k-points) to 1.8 min (bands at 538 k-points) on 16 vCPUs (AMD EPYC), summing to 25 min.", "BoltzTraP2, band interpolation and Boltzmann transport, 4 runs (12 atoms, 18 bands): from 6 s (82 irreducible k-points) to 13 s (1,385 irreducible k-points) on 4 vCPUs (AMD EPYC), summing to 32 s.", "BoltzTraP2, band interpolation and Boltzmann transport (12 atoms, 18 bands, 4,302 irreducible k-points): 43 s on 32 vCPUs (AMD EPYC).", "Together these used 7.0 vCPU-hours."]}}